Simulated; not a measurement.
{"what": "The passage of one K atom through monolayer 1H-MoS₂ with two neighbouring empty S columns.", "series": ["Metals through monolayer 1H-MoS₂ with two neighbouring empty S columns (the metal changes)", "K through openings in monolayer 1H-MoS₂ (the opening changes)"], "method": "Plane-wave PAW DFT in our DFT code, with a smooth cutoff about 450 eV, Gaussian smearing of 0.01 eV, a dipole correction and a search for lower electronic states at each minimum and top. Structures, and every value that names no other method, are from r²SCAN+rVV10 on Γ alone, at its own lattice constant. The values of HSE06+rVV10, rev-vdW-DF2, RPBE are single points at those structures, and not their own minima or saddles. HSE06's rVV10 has our DFT code's own fitted damping. RPBE has no dispersion. Each value under energies includes the change that r²SCAN+rVV10 gave on a Γ-centred 3×3 k-mesh. The periodic cell is neutral, with one guest, and the sheet free-standing, with no substrate, metal film or field. Energies are static, with no zero-point or thermal terms, and with collinear spin and no spin–orbit coupling.", "search": "The learned potential PET-MAD-S 1.6 proposed the structures: it dropped the atom on up to ten spots of each face (or of one, where they're alike) and put it at 16 random places in the sheet, all within 3.0 Å of the defect's middle, and relaxed 14 ways through, of which 1 had its minima relaxed in DFT. The minima and tops given here were then relaxed in r²SCAN+rVV10, with every atom free and the cell fixed, the tops by a climbing elastic band. The atom was also dropped into the widest channel in r²SCAN+rVV10 itself. The path is the lowest over all those hops, which may be joined through copies by symmetry. Hops that looked far lower than the highest weren't climbed. No path was tried on which the atom stays behind in place of one of the sheet's, so a lower route may exist.", "lab_check": "The barriers are unchecked, as we found no measured one for a metal's passage through a known opening. Against related measurements, mostly on supported sheets or bulk crystals, r²SCAN+rVV10 missed two of our marks. Taking a top under the free atom's energy plus 0.3 eV as passable, it gave 4 of 5 reported outcomes (3 of them inferred with DFT's help), but not the only one that was blocked, Au at bilayer silica. For K on graphene it gave a binding 46% (0.46 eV) stronger, and a height just over 7% lower, than those on graphite, against marks of 25% and 7%. It met our marks on 6 bond lengths in graphene's holes (1.2% off on average; 4 are EXAFS fits of N-doped carbon powders) and on adatoms' sites and magnetism (5 of 6 right, but not Co's site).", "known_errors": "The search can miss a lower path or minimum. A second one, with other random starts and twice the effort, moved 5 of 58 random cases' barriers by over 0.1 eV: one down by 0.4 eV (53%), and four up by 8 to 14%. Another learned potential led DFT to a barrier over 0.1 eV lower in 2 of 27 (by 4 to 5%), and to such a deeper minimum in 1 of 28 (by 7% of its binding). Cells about twice as large moved 10 barriers by 0.05 eV on average (1.5% of their mean, but 45% of the smallest), and their binding energies by up to 7%, though the cases that depend most on the k-mesh weren't among them. In 4 cases VASP, on the same structures, differed by up to 0.02 eV in the barrier (at most 8%) and up to 0.13 eV in the binding energy (29% of that one).", "definitions": "A minimum counts if the guest has pulled none of the sheet's atoms from its place and lies within 3.8 Å of the defect's axis, or else only where no other was found. A landing is the lowest such one that an atom dropped from that side relaxed into, which can lie within the sheet, or at which the proposed paths stopped at over 2.1 Å from the middle on that side, if the way from there has the same top. A barrier is the path's top over that landing, so it leaves out the energy to get away again afterwards. The binding energy is the free atom's and the empty sheet's, less that of the deepest minimum that counts, which needn't lie on the path. A height is over the sheet's middle plane, as that lies about the atom. The solid metal is bcc K.", "empty_sheet": {"cell": "Mo27S50", "unstrained_lattice_constant_A": 3.172, "faces_are_alike": true, "widest_straight_channel_radius_to_the_nuclei_A": 1.66, "cell_moment_muB": {"r²SCAN+rVV10": 0.0, "HSE06+rVV10": 0.0, "rev-vdW-DF2": 0.0, "RPBE": 0.0}, "highest_filled_and_lowest_empty_level_from_the_upper_vacuum_eV": {"r²SCAN+rVV10": [-6.01, -5.29], "HSE06+rVV10": [-6.29, -5.13]}, "about": "This is the lowest form that was found from starts near the plain cut. One whose atoms have hopped to other sites could be lower.", "largest_move_as_the_opening_relaxed_A": 0.32}, "free_atom_moment_muB": {"r²SCAN+rVV10": 1.0, "HSE06+rVV10": 1.0, "rev-vdW-DF2": 1.0, "RPBE": 1.0}, "energies": {"barrier_from_above_eV": {"r²SCAN+rVV10": 5.15, "HSE06+rVV10": 4.79, "rev-vdW-DF2": 5.24, "RPBE": 5.68}, "binding_energy_eV": {"r²SCAN+rVV10": 3.28, "HSE06+rVV10": 3.39, "rev-vdW-DF2": 2.9, "RPBE": 2.54}, "top_over_the_free_atom_eV": {"r²SCAN+rVV10": 1.87, "HSE06+rVV10": 1.4, "rev-vdW-DF2": 2.34, "RPBE": 3.14}, "deepest_minimum_over_the_solid_metal_eV": {"r²SCAN+rVV10": -2.36}, "top_over_the_solid_metal_eV": {"r²SCAN+rVV10": 2.79}, "deepest_minimum_over_an_adatom_on_the_perfect_sheet_eV": {"r²SCAN+rVV10": -1.34, "HSE06+rVV10": -1.47, "rev-vdW-DF2": -1.29, "RPBE": -1.32}, "top_over_an_adatom_on_the_perfect_sheet_eV": {"r²SCAN+rVV10": 3.81, "HSE06+rVV10": 3.31, "rev-vdW-DF2": 3.96, "RPBE": 4.36}}, "agreement": {"barrier_from_above": "The 4 functionals span 0.89 eV (17% of r²SCAN+rVV10's value), and agree on the sign.", "binding_energy": "The 4 functionals span 0.85 eV (26% of r²SCAN+rVV10's value), and agree on the sign.", "top_over_the_free_atom": "The 4 functionals span 1.74 eV (93% of r²SCAN+rVV10's value), and agree on the sign."}, "rates": {"about": "log₁₀ of the passages a second of an atom at the upper landing, by Arrhenius's law with an assumed, and not calculated, attempt frequency of 10¹³ per second. It leaves out getting away on the far side, and the atom's leaving by easier ways.", "at_100_C": {"r²SCAN+rVV10": -56.6, "HSE06+rVV10": -51.7, "rev-vdW-DF2": -57.8, "RPBE": -63.7, "spread_in_decades": 12.0}, "at_400_C": {"r²SCAN+rVV10": -25.6, "HSE06+rVV10": -22.9, "rev-vdW-DF2": -26.2, "RPBE": -29.5, "spread_in_decades": 6.7}}, "landing_from_above": {"height_A": 3.34, "nearest_neighbours_A": {"S": [3.38, 3.4], "Mo": [3.67, 3.69, 3.92]}, "guest_hirshfeld_moment_muB": 0.0, "guest_bader_charge_e": 0.89, "largest_move_of_a_sheet_atom_A": 0.1, "cell_moment_muB": {"r²SCAN+rVV10": 1.0, "HSE06+rVV10": 1.0, "rev-vdW-DF2": 1.0, "RPBE": 1.0}, "highest_filled_and_lowest_empty_level_from_the_upper_vacuum_eV": {"r²SCAN+rVV10": [-4.87, -4.27], "HSE06+rVV10": [-5.26, -4.07]}}, "top_of_the_path": {"height_A": -0.0, "nearest_neighbours_A": {"Mo": [2.34, 2.71, 2.74, 3.34, 3.53], "S": [2.95, 2.95, 3.24, 3.24]}, "guest_hirshfeld_moment_muB": 0.06, "guest_bader_charge_e": 0.62, "sheet_bonds_opened": ["Mo–S from 2.53 to 5.07 Å", "Mo–S from 2.53 to 5.07 Å"], "sheet_bonds_made": ["Mo–S from 3.59 to 2.38 Å", "Mo–S from 3.59 to 2.38 Å"], "largest_move_of_a_sheet_atom_A": 1.81, "cell_moment_muB": {"r²SCAN+rVV10": 1.0, "HSE06+rVV10": 1.0, "rev-vdW-DF2": 1.0, "RPBE": 1.0}, "highest_filled_and_lowest_empty_level_from_the_upper_vacuum_eV": {"r²SCAN+rVV10": [-5.93, -5.27], "HSE06+rVV10": [-6.21, -5.16]}, "energy_of_bending_the_sheet_alone_eV": 2.6}, "path": {"about": "From above to below, in r²SCAN+rVV10, without the finer mesh. Energies count from the landing from above, and the images' include the smearing's entropy.", "steps": [{"minimum_eV": 0.0, "height_A": 3.34, "nearest_neighbours_A": {"S": [3.38, 3.4], "Mo": [3.67, 3.69, 3.92]}}, {"hop": "not climbed, as it looked far lower than the highest"}, {"minimum_eV": 0.53, "height_A": 3.46, "nearest_neighbours_A": {"S": [3.11, 3.21, 3.31], "Mo": [3.68]}}, {"hop": "not climbed, as it looked far lower than the highest"}, {"minimum_eV": 0.48, "height_A": 3.4, "nearest_neighbours_A": {"S": [3.07, 3.16, 3.23], "Mo": [3.7]}}, {"hop": "climbed", "top_eV": 5.08, "images_height_A": [3.4, 3.42, 2.7, 1.42, -0.0, -1.28, -2.58, -3.45, -3.4], "images_eV": [0.48, 0.48, 0.95, 3.4, 5.08, 3.67, 1.11, 0.5, 0.48], "images_cell_moment_muB": [1.0, 1.0, 1.0, 1.0, 1.0, 1.0, 1.0, 1.0, 1.0]}, {"minimum_eV": 0.48, "height_A": -3.4, "nearest_neighbours_A": {"S": [3.07, 3.16, 3.23], "Mo": [3.7]}}, {"hop": "not climbed, as it looked far lower than the highest"}, {"minimum_eV": 0.53, "height_A": -3.46, "nearest_neighbours_A": {"S": [3.11, 3.21, 3.31], "Mo": [3.68]}}, {"hop": "not climbed, as it looked far lower than the highest"}, {"minimum_eV": 0.0, "height_A": -3.34, "nearest_neighbours_A": {"S": [3.38, 3.4], "Mo": [3.67, 3.69, 3.92]}}], "crosses_this_far_from_the_axis_A": 3.1}, "structures": {"about": "Cartesian positions in Å, from r²SCAN+rVV10, of the guest and of 24 of the sheet's atoms about its way.", "cell": [[14.276, 8.242, 0.0], [-14.276, 8.242, 0.0], [0.0, 0.0, 17.0]], "empty": ["Mo 3.91 -3.18 0.00", "Mo 2.15 -0.56 0.00", "S 3.81 -1.35 1.55", "S 3.81 -1.35 -1.55", "Mo 5.48 -0.45 0.00", "Mo -0.66 -0.38 0.00", "Mo -2.22 2.19 0.00", "Mo 0.59 2.14 0.00", "S 2.14 1.23 1.56", "S 2.14 1.23 -1.56", "Mo -0.80 4.97 0.00", "S 0.73 3.98 1.55", "S 0.73 3.98 -1.55", "Mo 3.86 2.23 0.00", "S 5.49 1.37 1.55", "S 5.49 1.37 -1.55", "Mo 2.35 4.97 0.00", "S 3.93 4.07 1.54", "S 3.93 4.07 -1.55", "Mo 0.79 -3.02 0.00", "S 2.30 -4.04 1.55", "S 2.30 -4.03 -1.55", "S -2.11 -1.22 1.58", "S -2.11 -1.22 -1.58"], "landing_from_above": ["K 0.94 -1.48 3.33", "Mo 3.93 -3.17 -0.01", "Mo 2.19 -0.55 -0.02", "S 3.83 -1.35 1.54", "S 3.84 -1.35 -1.56", "Mo 5.50 -0.45 0.00", "Mo -0.75 -0.38 -0.04", "Mo -2.21 2.15 -0.01", "Mo 0.62 2.14 0.00", "S 2.16 1.23 1.56", "S 2.17 1.26 -1.56", "Mo -0.79 4.97 0.00", "S 0.74 3.97 1.54", "S 0.75 3.98 -1.54", "Mo 3.88 2.23 0.01", "S 5.50 1.37 1.55", "S 5.50 1.37 -1.54", "Mo 2.35 4.98 0.01", "S 3.93 4.07 1.55", "S 3.93 4.07 -1.54", "Mo 0.78 -2.97 -0.03", "S 2.30 -4.00 1.53", "S 2.31 -4.02 -1.55", "S -2.16 -1.23 1.57", "S -2.19 -1.25 -1.60"], "top_of_the_path": ["K 2.76 1.44 0.00", "Mo 3.97 -3.17 0.00", "Mo 1.82 -1.11 0.00", "S 3.76 -1.25 1.51", "S 3.76 -1.25 -1.51", "Mo 5.57 -0.36 0.00", "Mo -1.06 -0.15 0.00", "Mo -2.41 2.32 0.00", "Mo 0.09 2.07 0.00", "S 0.60 0.27 1.64", "S 0.60 0.27 -1.64", "Mo -0.75 4.96 0.00", "S 0.80 3.83 1.53", "S 0.80 3.83 -1.53", "Mo 4.72 2.73 0.00", "S 5.79 1.37 1.63", "S 5.79 1.37 -1.63", "Mo 2.46 4.96 0.00", "S 4.07 4.31 1.64", "S 4.07 4.31 -1.64", "Mo 0.97 -3.25 0.00", "S 2.45 -4.12 1.60", "S 2.45 -4.12 -1.60", "S -2.36 -1.30 1.60", "S -2.36 -1.30 -1.60"]}, "run_times": ["relaxation with r²SCAN+rVV10 in our DFT code (3 atoms): 6 s on 8 vCPUs (AMD EPYC).", "starting structures, relaxed by the learned potential PET-MAD-S 1.6 (77 atoms): 58 s on 4 vCPUs (AMD EPYC).", "r²SCAN+rVV10 relaxations in our DFT code, with searches for lower electronic states, 26 runs (77 to 78 atoms): 103 to 491 s each on 16 vCPUs (AMD EPYC).", "a search for resting places and paths, by the learned potential PET-MAD-S 1.6 (78 atoms): 1,093 s on 8 vCPUs (AMD EPYC).", "r²SCAN+rVV10 climbing elastic band in our DFT code, with a search for lower electronic states at its top (78 atoms): 944 s on 16 vCPUs (AMD EPYC).", "single points in our DFT code, with searches for lower electronic states, by r²SCAN+rVV10, rev-vdW-DF2, RPBE, 4 runs (1 to 78 atoms): 61 to 509 s each on 16 vCPUs (AMD EPYC).", "HSE06+rVV10 single point in our DFT code, started from r²SCAN+rVV10's, with searches for lower electronic states, 4 runs (1 to 78 atoms): 13 to 68 s each on one H200.", "single points in our DFT code, with searches for lower electronic states, by r²SCAN+rVV10 (77 atoms): 272 s on 16 vCPUs (AMD EPYC).", "r²SCAN+rVV10 relaxation of the solid metal in our DFT code (1 atoms): 17 s on 8 vCPUs (AMD EPYC)."]}